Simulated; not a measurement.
{"formula": "CaIn2SnO6", "space_group": "R3", "property": "spin–orbit splittings at the band edges", "method": {"name": "r²SCAN with spin–orbit coupling", "program": "dft", "known_error": "In our tests on 11 semiconductors with no atom heavier than tellurium, r²SCAN's split-off energies were typically 5% under the measured ones (in Carrier and Wei, arXiv:cond-mat/0403409), while its gaps are usually too narrow, and its spin splittings have had only one test against measurement (Sakano et al., arXiv:1205.3005)."}, "notes": ["The bands, and so the gap, were made self-consistent with spin–orbit coupling, with no atom moved.", "Coordinates of k are in the reciprocal axes of the conventional cell.", "The remaining notes are on the crystal's structure and ground state.", "The gap of an oxide of Zn, Cd, In or tetravalent Sn in r²SCAN is often half the real one."], "values": {"r²SCAN_gap_without_the_coupling_eV": 2.4, "r²SCAN_gap_with_the_coupling_eV": 2.4, "valence_top_at": "near k = (0.54, −0.25, 0.42)", "conduction_bottom_at": "Γ", "valence_spin_splitting_meV": 7, "conduction_spin_splitting_meV": 0, "conduction_spin_splitting_coefficient_α_eV_Å": "under 0.05"}, "structure": {"cell": {"a": 5.53, "c": 14.744}, "sites": [["Ca", "3a", 0, 0, 0], ["In", "3a", 0, 0, 0.2156], ["In", "3a", 0, 0, 0.7206], ["Sn", "3a", 0, 0, 0.5128], ["O", "9b", 0.0118, 0.3579, 0.7827], ["O", "9b", 0.0635, 0.6897, 0.2755]], "relaxed_in": "r²SCAN", "starting_structure": "a calculated one from the Alexandria database"}, "ground_state": {"method": "r²SCAN", "program": "dft", "energy_above_hull_meV_per_atom": 35, "magnetic_order": "none"}, "notes_on_the_results": {"notes": ["Without the coupling, neither edge is a threefold level that lies clear of the other bands, so no split-off energy is given.", "Spins at the valence edge: the band's two branches lie 6.8 meV apart. The edge is a valley away from the k-points at which time reversal makes them meet, so it has no linear coefficient.", "Spins at the conduction edge: the band's two branches lie within 1 meV of each other. Near Γ they have no splitting that is linear in k, or one with a coefficient under 0.05 eV Å. The fit gives about 0.028, which is too small to be resolved here."]}, "run_times": {"this_property": ["r²SCAN+SOC single point with band energies (10 atoms, 4×4×4 k-mesh, with a search for the band edges over many further k-points): 22 s on 16 vCPUs (AMD EPYC)."]}}